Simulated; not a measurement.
{"formula": "NaMoO2(PO4)", "space_group": "P2_1/c", "property": "Bader charges", "method": {"name": "r²SCAN, with Bader's analysis of the density", "program": "our DFT code", "known_error": "In our tests on over 100 crystals, our DFT code's and VASP's mean charges of an element differed by 0.01 e in the median, and by about 0.3 e at most, in perchlorates, where our DFT code's match a calculation with all the electrons."}, "notes": ["Sites are numbered by element in the order of the structure's list, and are given only where an element's atoms differ by 0.05 e or more.", "A Bader charge is not an oxidation state: in a salt it's usually smaller, and in an alloy it also counts how the atoms share the space.", "Our own script averages the atoms' charges, and gives any maximum of the density on a bond between two like atoms of a non-metal or metalloid to those atoms.", "The remaining notes are on the crystal's structure and ground state.", "The gap in r²SCAN is typically 20 to 30% too narrow, by our tests."], "structure": {"cell": {"a": 6.362, "b": 11.994, "c": 13.467, "beta": 116.48}, "sites": [["Na", "4e", 0.0718, 0.2033, 0.1121], ["Na", "4e", 0.388, 0.6736, 0.8497], ["Mo", "4e", 0.1445, 0.1039, 0.8863], ["Mo", "4e", 0.3828, 0.6057, 0.1318], ["P", "4e", 0.1856, 0.1129, 0.4353], ["P", "4e", 0.3639, 0.5423, 0.6226], ["O", "4e", 0.0241, 0.1682, 0.7582], ["O", "4e", 0.0728, 0.5757, 0.1259], ["O", "4e", 0.0981, 0.5345, 0.3578], ["O", "4e", 0.1465, 0.6185, 0.59], ["O", "4e", 0.2066, 0.2357, 0.4702], ["O", "4e", 0.2792, 0.6784, 0.0094], ["O", "4e", 0.2913, 0.0928, 0.3536], ["O", "4e", 0.2944, 0.0692, 0.0628], ["O", "4e", 0.3216, 0.0467, 0.5408], ["O", "4e", 0.472, 0.108, 0.914], ["O", "4e", 0.4632, 0.7051, 0.2334], ["O", "4e", 0.4859, 0.5265, 0.7479]], "relaxed_in": "r²SCAN", "starting_structure": "a calculated one from the Materials Project"}, "values": {"mean_charges_e": {"Na": 0.91, "Mo": 2.88, "P": 3.89, "O": -1.28}, "charges_of_unlike_sites_e": {"O1": -0.93, "O2": -1.43, "O3": -0.85, "O4": -1.46, "O5": -1.52, "O6": -0.9, "O7": -1.44, "O8": -1.51, "O9": -1.53, "O10": -1.41, "O11": -0.9, "O12": -1.51}, "mean_basin_volumes_Å3": {"Na": 9.2, "Mo": 8.9, "P": 2.7, "O": 15.5}}, "ground_state": {"method": "r²SCAN", "program": "our DFT code", "energy_above_hull_meV_per_atom": 0, "magnetic_order": "none"}, "run_times": {"this_property": ["Our DFT code, r²SCAN single point with Bader charges (72 atoms, 54 k-points): 1.8 min on 16 vCPUs (Intel Xeon)."]}}